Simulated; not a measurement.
{"formula": "Pd4Au3Sb2", "space_group": "C2/m", "property": "optical response and colour of a metal", "method": {"name": "r²SCAN", "program": "dft", "known_error": "In our tests on 21 metals, its reflectance near 633 nm missed the measured one by 4 percentage points in the median, but by 19 to 28 in copper, TiN and AuAl₂, and in an earlier test by 38 in VN."}, "notes": ["The spectrum is that of independent particles, without local fields or spin–orbit coupling. The free electrons' damping isn't calculated, but taken as 0.1 eV. The transitions between bands are smeared by 0.1 eV, and their lifetimes, which would smooth peaks and dips, are left out.", "A reflectance is a flat surface's at normal incidence, and the colour is that of its mirror reflection in daylight. They and ε are means over polarisations. The film is free-standing and has that mean ε, and the sunlight is AM1.5G. The sphere is far smaller than the wavelength, and a value for a range is a mean over photon energy.", "r²SCAN puts the filled d bands of Au too high, so any transitions from them begin too low, in a true metal by some tenths of an eV.", "The lowest plasmon is taken as the first energy at which ε₁ rises through zero with an ε₂ under 2, or under 5 if that zero is sharp. The strongest peak of energy loss can lie far higher. Over 8 eV ε₁ often grazes zero, so the plasmon can be many eV wide, and another zero could have counted. Its energy hasn't been tested against measurement."], "values": {"unscreened_plasma_energy_of_free_electrons_eV": 5.75, "least_unscreened_plasma_energy_over_polarisations_eV": 3.87, "polarisation_of_plasmon_and_onset": "in the direction in which the crystal conducts best", "lowest_plasmon_eV": 12.1, "interband_onset_eV": null, "reflectance_percent": {"450 nm": 51, "550 nm": 56, "633 nm": 59, "650 nm": 60}, "permittivity_at_633_nm": {"ε1": -6.2, "ε2": 17}, "interband_ε2": {"0.5 eV": 76, "0.75 eV": 54, "1 eV": 27, "1.25 eV": 16, "1.5 eV": 16, "2 eV": 16, "3 eV": 9.5, "5 eV": 7.1}, "plasmonic_quality_−ε1/ε2_at_633_nm": 0.37, "colour_CIELAB": {"L*": 80, "a*": 0, "b*": 6, "C*": 6}, "sunlight_absorbed_by_an_opaque_piece_percent": 35, "daylight_through_a_10_nm_film_percent": 29, "width_of_hyperbolic_range_eV": 0.0, "absorption_of_a_small_sphere_in_water_um2_per_um3": {"400 to 700 nm": 21, "700 to 1350 nm": 5.5}, "mean_interband_ε2_from_800_to_2500_nm": 34}, "structure": {"cell": {"a": 7.863, "b": 4.557, "c": 8.741, "beta": 90.25}, "sites": [["Pd", "4i", 0, 0, 0.6734], ["Pd", "4i", 0.3337, 0, 0.8736], ["Au", "2a", 0, 0, 0], ["Au", "4i", 0.3331, 0, 0.5395], ["Sb", "4i", 0.333, 0, 0.209]], "relaxed_in": "r²SCAN", "starting_structure": "a calculated one from the Alexandria database"}, "ground_state": {"method": "r²SCAN", "program": "dft", "energy_above_hull_meV_per_atom": 81, "magnetic_order": "none"}, "notes_on_the_results": {"notes": ["The free electrons' plasma energy is 5.75 eV (6.5 along a, 6.5 along b and 3.9 along c). The plasmon is given for light polarised in the direction in which the crystal conducts best. That polarisation's ε₁ first rises through zero at 4.94 eV, but with an ε₂ of 6.8 that is too damped to count as a plasmon. The lowest zero that is sharp, or has little loss, is the plasmon at 12.10 eV.", "For light polarised in the direction in which the crystal conducts best, the ε₂ of the transitions between bands is already over 1 at 0.3 eV, the lowest energy that is looked at, so no onset is given. A clear window, in which it stays under 1 just above the plasmon, is looked for only where the plasmon lies under 5 eV.", "At 633 nm, depending on the polarisation, the reflectance runs from 57 to 62%, a contrast of 5 points.", "The absorption of a small sphere of it in water has no strong, clear peak between 0.5 and 5 eV, but rises to 62 μm² per μm³ by 5 eV. The sphere's plasmon needs ε₁ near −3.5 and a small ε₂.", "From 3.20 eV to 3.89 eV, ε₁ is negative for one polarisation and positive for another, and that is the widest of several such stretches. But to count as hyperbolic it has to be larger in size than ε₂ in both, and no such range is 0.05 eV wide. Within that stretch it comes nearest at 3.44 eV, where ε is −1.0 + 9.5i along a and 1.2 + 9.7i along c.", "The remaining notes are on the crystal's structure and ground state.", "The crystal's structure is within 0.1 Å of space group P-3m1."]}, "run_times": {"this_property": ["r²SCAN single point with independent-particle optics (9 atoms, 400 k-points, 149 bands, k·p interpolation between the k-points): 4.3 min on 4 vCPUs (Intel Xeon)."]}}